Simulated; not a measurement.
{"step": "Ni(CO)2* → Ni(CO)* + CO*", "face": "Ni₂Al₃(10-11)", "about": "Part of a network of reactions for the thermal atomic layer deposition of Ni2Al3 on itself. The slab was cut from the crystal at rev-vdW-DF2's lattice (a = 4.023, c = 4.895 Å), and is 8.5 Å thick, with its lowest 56% of atoms held and Al outermost. In rev-vdW-DF2 it had the lowest surface energy of 27 endings of 9 low-index faces that aren't polar, each in its smallest cell, at chemical potentials midway between those of the film's equilibria with its two neighbouring solids. In rev-vdW-DF2's tests of this slab with Cl, CO and an adatom, a finer k-mesh than the energies' moved an energy of adsorption by up to 0.01 eV (0.9%), a wider cell (where the site was the same) by 0.01 eV (0.9%), and more held layers by 0.04 eV (2.9%), where the percentages are of those energies' mean size.", "method": "Plane-wave PAW DFT in our DFT code. rev-vdW-DF2 made the structures and vibrations, from starts that learned potentials proposed, and r²SCAN+rVV10, optB88-vdW and RPBE are single points on those structures. optB88-vdW is close kin to rev-vdW-DF2, so their agreement shows little, and RPBE has no dispersion, so it binds large fragments too weakly. A star marks what is adsorbed. Each fragment is alone in its cell on a clean face, where a film that grows is crowded and rough. Energies are electronic, with no zero-point energy unless they say so. The slab is Al60Ni30, with its lowest 50 atoms held, in a cell of 1.21 nm² by 25 Å, with a dipole correction. Its k-mesh is 2×2 shifted for structures and 3×3 for energies, which are extrapolated from a Gaussian smearing of 0.2 eV. Each energy had a search for lower electronic states. rev-vdW-DF2's also tested for a magnet, and the other methods have spin only where it found one. Wavenumbers are with the slab held still, so by the reduced mass the stretch of a bond to one of its atoms is too low, by up to about half where that atom is much the lighter. Reactants and products are each at their lowest found, and apart, from runs that aren't among those timed here. Atoms count as bonded within 1.22 times the sum of their covalent radii plus 0.1 Å, and hollows of different stacking aren't told apart.", "search": "The learned potential PET-MAD began 18 scans and 40 guesses with the bonds half made, and refined the lowest, which it also tried at 24 other places. Another learned potential climbed from 32 copies of the lowest tops. DFT tried 4 of the lowest paths, and a lower one may exist. Moves between sites and conformers are taken to be faster than the step. One calculator jumped between all these structures, which is the likely cause of any warning on its trajectory's energy.", "known_errors": ["Against 15 barriers of small molecules on Ru, Rh, Ir and NiAl, derived from measurements (three are those of functionals that match molecular beams, one of them RPBE), the mean absolute error was 0.41 eV (46% of the mean size) in rev-vdW-DF2, 0.50 (55%) in r²SCAN+rVV10, 0.35 (39%) in optB88-vdW and 0.16 (18%) in RPBE. On average rev-vdW-DF2 put the 7 from the gas 0.56 eV (77%) too low, the 5 splittings on the surface 0.29 eV (31%) too low and the 3 recombinations 0.28 eV (22%) too high. In rev-vdW-DF2, 29 differences between them of over 0.2 eV (0.87 on average) were 58% off, and 86% had the right sign. So rev-vdW-DF2 missed our pass mark (0.2 eV and 25%, with differences under 50% off and 85% right in sign). RPBE met it. Trends between faces are barely tested. No measured case had a halogen, a precursor or a large ligand, or was on Mo or a silicide.", "In all 26 whole reactions that were checked against tabulated enthalpies (of metal halides, carbonyls and RuO₄), all four methods put the way from the gaseous precursor to the film too far uphill, by a mean 1.6 to 1.9 eV a molecule (47% to 57% of the mean size). Their spread doesn't show this error, and how it's shared among the steps is unknown.", "A random 162 steps were searched again on PET-MAD alone, about three times as hard and from another seed. In rev-vdW-DF2 its top was over 0.1 eV lower (about 14% of a typical barrier) in 24, and that much higher in 11. Only 10 of the lower ones were converged saddles that lead to the products, and those were at most 0.5 eV lower.", "As a test of the program alone, VASP made r²SCAN+rVV10 single points on the same structures for 1099 steps of smaller fragments without spin. Its barriers differed from our DFT code's by a mean 0.004 eV (0.6% of their mean size), and by at most 0.03."], "outcome": "The top is a saddle that was converged on DFT's forces, with a negative curvature along its mode. DFT relaxations from its two sides gave the structures before and after it. Those could stop at 0.05 eV/Å, so either may be a shelf and no true minimum.", "top_above_the_reactants_eV": {"rev-vdW-DF2": 0.85, "r²SCAN+rVV10": 1.1, "optB88-vdW": 0.81, "RPBE": 0.83, "range": "0.29 eV, 32% of their mean size (0.29 eV without RPBE)"}, "reaction_energy_eV": {"rev-vdW-DF2": 0.27, "r²SCAN+rVV10": 0.31, "optB88-vdW": 0.19, "RPBE": 0.59, "range": "0.40 eV, 118% of their mean size (0.12 eV without RPBE)", "signs": "agree"}, "rates": {"about": "By transition-state theory, at kT/h over the highest in free energy of the top and the two sides, with no tunnelling, diffusion or count of equivalent paths. Where two fragments meet, a constant is per site, and is to be multiplied by both coverages. The adsorbate's atoms vibrate harmonically on a rigid slab, with imaginary modes and those under 50 cm⁻¹ raised to that, which understates the entropy of what is loosely bound.", "°C": [200, 300, 400], "forward": {"rev-vdW-DF2_zero_point_change_to_the_top_eV": -0.04, "rev-vdW-DF2_prefactor_over_the_top_at_300_°C_per_s": "4.8e+12", "log10_rate_constant_per_s": {"rev-vdW-DF2": [4.0, 5.5, 6.6], "r²SCAN+rVV10": [1.4, 3.4, 4.8], "optB88-vdW": [4.4, 5.9, 6.9], "RPBE": [4.2, 5.7, 6.8], "range": [3.0, 2.5, 2.1], "range_without_RPBE": [3.0, 2.5, 2.1]}}, "backward": {"rev-vdW-DF2_zero_point_change_to_the_top_eV": 0.0, "rev-vdW-DF2_prefactor_over_the_top_at_300_°C_per_s": "5.6e+13", "log10_rate_constant_per_s": {"rev-vdW-DF2": [7.5, 8.6, 9.5], "r²SCAN+rVV10": [5.4, 6.9, 8.0], "optB88-vdW": [7.1, 8.4, 9.2], "RPBE": [11.2, 11.7, 12.1], "range": [5.8, 4.8, 4.1], "range_without_RPBE": [2.1, 1.7, 1.5]}}}, "in_rev-vdW-DF2": {"apart": {"Ni(CO)2*": "Ni to 4 Al", "Ni(CO)*": "Ni to 4 Al and 1 Ni", "CO*": "C to 4 Al; O to 2 Al"}, "along_the_path": {"before": {"eV_against_the_top_on_the_structures_mesh": -0.75, "parting_Ni1–C4_Å": 1.77, "bonded": "Ni to 4 Al and 1 Ni"}, "top": {"eV_against_the_top_on_the_structures_mesh": 0.0, "parting_Ni1–C4_Å": 2.67, "bonded": "Ni to 4 Al and 1 Ni; C to 1 Al"}, "after": {"eV_against_the_top_on_the_structures_mesh": -0.15, "parting_Ni1–C4_Å": 3.46, "bonded": "Ni to 4 Al and 1 Ni; C to 2 Al"}}, "at_the_top": {"bonds_to_the_slab_Å": {"Ni1–Al(s)": [2.33, 2.4, 2.41, 2.42], "Ni1–Ni(s)": [2.54], "C4–Al(s)": [2.04]}, "own_bonds_Å": {"Ni1–C2": 1.75, "C2–O3": 1.16, "C4–O5": 1.17}, "bader_charge_e": -2.14, "bader_charges_e": {"Ni1": -1.28, "C2": 0.87, "O3": -1.11, "C4": 0.47, "O5": -1.09}, "work_function_eV": {"clean": 3.87, "with_it": 4.59}, "d_band_centre_of_the_bonded_atoms_when_clean_eV": -2.25, "largest_move_of_a_slab_atom_Å": 0.38, "wavenumbers_cm-1": "101i 32 44 61 154 164 174 243 279 327 370 402 519 1868 1989", "structure_Å": "Ni1 0.00 0.00 1.31; C2 -0.57 0.38 2.92; O3 -0.96 0.64 3.98; C4 2.52 -0.56 2.00; O5 2.76 -0.48 3.14; Ni(s) 0.10 -0.01 -1.23; Al(s) -0.95 -1.84 0.10; Al(s) 1.83 -1.09 0.16; Al(s) -1.80 0.81 0.06; Al(s) 1.14 1.77 0.14"}}, "run_times": ["a search for a fragment's poses with the learned potential PET-MAD (95 atoms): 1,363 s on 16 vCPUs (Intel Xeon).", "a search for a step's saddles with the learned potential PET-MAD (95 atoms): 3,956 s on 16 vCPUs (Intel Xeon).", "rev-vdW-DF2 search for a saddle and its ends in our DFT code, with the learned potential PET-MAD choosing the steps, 2 runs (95 atoms): 612 to 4,264 s each on 16 vCPUs (Intel Xeon).", "rev-vdW-DF2 relaxation of a slab in our DFT code (90 atoms): 31 s on 16 vCPUs (AMD EPYC).", "rev-vdW-DF2 single point on a slab in our DFT code, with a search for lower electronic states, 3 runs (90 to 95 atoms): 43 to 650 s each on 16 vCPUs (Intel Xeon).", "r²SCAN+rVV10 single point on a slab in our DFT code, with a search for lower electronic states, 2 runs (90 to 95 atoms): 110 to 135 s each on 16 vCPUs (AMD EPYC).", "optB88-vdW single point on a slab in our DFT code, with a search for lower electronic states, 2 runs (90 to 95 atoms): 32 to 54 s each on 16 vCPUs (AMD EPYC).", "RPBE single point on a slab in our DFT code, with a search for lower electronic states, 2 runs (90 to 95 atoms): 36 to 42 s each on 16 vCPUs (AMD EPYC).", "searches for saddles and their ends with a learned potential, and not DFT (95 atoms): 48 s on one shared H100.", "rev-vdW-DF2 force constants of an adsorbate by finite differences in our DFT code (95 atoms): 784 s on 16 vCPUs (Intel Xeon)."]}